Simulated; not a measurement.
{"formula": "YSc6Te8", "space_group": "Fm-3m", "property": "optical response and colour of a metal", "method": {"name": "r²SCAN+rVV10", "program": "dft", "known_error": "In our tests on 21 metals, its reflectance near 633 nm missed the measured one by 4 percentage points in the median, but by 19 to 28 in copper, TiN and AuAl₂, and in an earlier test by 38 in VN."}, "notes": ["The spectrum is that of independent particles, without local fields or spin–orbit coupling. The free electrons' damping isn't calculated, but taken as 0.1 eV. The transitions between bands are smeared by 0.1 eV, and their lifetimes, which would smooth peaks and dips, are left out.", "A reflectance is a flat surface's at normal incidence, and the colour is that of its mirror reflection in daylight. They and ε are means over polarisations. The film is free-standing and has that mean ε, and the sunlight is AM1.5G. The sphere is far smaller than the wavelength, and a value for a range is a mean over photon energy. The dip is the lowest clear local minimum from 390 to 750 nm, and its place is only rough.", "The lowest plasmon is taken as the first energy at which ε₁ rises through zero with an ε₂ under 2, or under 5 if that zero is sharp. The strongest peak of energy loss can lie far higher."], "caution": "The crystal's structure or ground state is in some doubt; see the notes after the results.", "structure": {"cell": {"a": 11.717}, "sites": [["Y", "4a", 0, 0, 0], ["Sc", "24d", 0, 0.25, 0.25], ["Te", "8c", 0.25, 0.25, 0.25], ["Te", "24e", 0.2609, 0, 0]], "relaxed_in": "r²SCAN+rVV10", "starting_structure": "a calculated one from the Alexandria database"}, "values": {"unscreened_plasma_energy_of_free_electrons_eV": 3.73, "lowest_plasmon_eV": 1.49, "interband_onset_eV": null, "width_of_clear_window_above_plasmon_eV": 0.0, "reflectance_percent": {"450 nm": 30, "550 nm": 26, "633 nm": 22, "650 nm": 21}, "permittivity_at_633_nm": {"ε1": 5.2, "ε2": 4.0}, "dip_in_reflectance": {"wavelength_nm": 400, "reflectance_percent": 24}, "interband_ε2": {"0.5 eV": 12, "0.75 eV": 5.0, "1 eV": 4.4, "1.25 eV": 3.5, "1.5 eV": 2.2, "2 eV": 3.9, "3 eV": 5.4, "5 eV": 7.1}, "colour_CIELAB": {"L*": 58, "a*": -5, "b*": -5, "C*": 7}, "sunlight_absorbed_by_an_opaque_piece_percent": 60, "daylight_through_a_10_nm_film_percent": 58, "absorption_of_a_small_sphere_in_water_um2_per_um3": {"400 to 700 nm": 13, "700 to 1350 nm": 19}, "mean_interband_ε2_from_800_to_2500_nm": 4.5}, "ground_state": {"method": "r²SCAN+rVV10", "program": "dft", "energy_above_hull_meV_per_atom": 47, "magnetic_order": "none", "kind_of_order_is_decided_in_this_method": false}, "notes_on_the_results": {"notes": ["With the transitions between bands, the lowest plasmon lies at 1.49 eV, where the mean ε₁ rises through zero and ε₂, with the free electrons' part, is 2.6. With such a loss a zero counts only if its width is under a fifth of its energy, and this one's width is 0.29 eV, which depends on the assumed damping.", "Up to 8 eV, the mean ε₂ of the transitions between bands has local peaks of 6.8 at 2.6 eV, 10 at 4.0 eV and 8.7 at 6.4 eV. It is already over 1 at 0.3 eV, the lowest energy that is looked at, so no onset is given. It is over 1 at the plasmon, so no clear window, in which it would stay under 1, opens there.", "Between 0.5 and 5 eV, a small sphere of it in water absorbs with its most prominent peak at 1.34 eV, where its cross-section for each volume is 39 μm² per μm³ and ε is −2.7 + 3.5i. The sphere's plasmon needs ε₁ near −3.5 and a small ε₂.", "The remaining notes are on the crystal's structure and ground state.", "The magnetic order is undecided, since the lowest states are too close to rank with confidence."]}, "run_times": {"this_property": ["r²SCAN+rVV10 single point with independent-particle optics (15 atoms, 6×6×6 k-mesh, 249 bands, k·p interpolation between the k-points): 1.8 min on 4 vCPUs (AMD EPYC)."]}}